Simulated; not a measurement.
{"material": "Cr₃B₄ on β-Ga₂O₃(100)", "family": "contacts to zinc oxide and gallium oxide", "design": {"semiconductor": "beta-Ga2O3", "face": "(100)", "contact": "Cr3B4"}, "name": "Cr₃B₄ on β-Ga₂O₃(100)", "semiconductor": "beta-Ga2O3", "semiconductor_face": "(100)", "contact": "Cr3B4", "contact_structure": "relaxed from COD 1511725", "contact_space_group": "Immm", "spin": "collinear, started from parallel moments", "terminating_element": null, "segregated_element": null, "method": "Periodic cells of alternating semiconductor and contact, each with two interfaces and its own orientation of the contact, which takes the strain. The learned potential PET-MAD chose each cell's endings and arrangement. The DFT code then relaxed all but the semiconductor's middle in r²SCAN (PAW, 480 eV). A barrier joins r²SCAN's Fermi level to the bulk's HSE06 band edges through the electrostatic potential in that middle. It and the interface energy are means of the cell's two interfaces. The interface energy is against the bulk semiconductor and the strained contact, whose strain energy is r²SCAN's, at the chemical potentials given, which are in the middle of any range that is left free, and against the pure element for any added atoms. What any stress in that crystal adds to their difference is taken out. The comparison with measurements doesn't test that strain energy. The interface energy with no reservoir has each cell at the potentials that favour it least, of those that the two crystals allow. A relaxation has settled once its forces are under 0.12 eV/Å and the next step promises under 0.03 eV, or once they are under 0.35 eV/Å and two steps have gained under 0.03 eV.", "check_against_measurements": {"summary": "This method failed its comparison with measurements on such contacts. Against published electron barriers of 28 contacts on ZnO and β-Ga₂O₃, it was 0.57 eV off (root mean square), and 0.28 eV too low on average. The difference between two contacts was 0.75 eV off, which is worse than the 0.25 eV of predicting none, as it makes barriers vary with the metal far more than measured ones do. Compounds and interface energies are unchecked. That comparison came before the search was made to favour stoichiometric faces, and a rerun of most of its cases was still worse than predicting none. The calculated gaps of ZnO and β-Ga₂O₃ are only 2.50 and 4.19 eV, against a measured 3.35 (as quoted in Allen's thesis, University of Canterbury, 2008) and 4.88 (as quoted by Mock et al., Physical Review B 96, 245205, 2017), so hole barriers are probably too low. So these values are this method's, and aren't known to be a real contact's.", "properties": {}}, "notes": ["every interface is clean and at 0 K; the search lets the outer 3 to 4 Å of each crystal mix, which for a reactive metal can take up most or all of the contact, as that may be only 11 Å thick", "the search is short and can miss the lowest arrangement, and the barriers have no image lowering or band bending", "the k-mesh is shifted to leave out the zone's centre, so states at a band's very edge aren't sampled; a negative barrier means that the Fermi level lies in the band, and its size is rough", "in choosing the cells, any more or less O than a stoichiometric face has was priced at whichever end of the semiconductor's range of chemical potentials favours it least"], "caution": "Some of these results are doubtful; see the notes after them.", "electron_barrier_eV": 0.16, "hole_barrier_eV": 4.02, "hse06_band_gap_eV": 4.19, "interface_energy_J_per_m2": 1.58, "interface_energy_with_no_reservoir_J_per_m2": 2.09, "values_are": "means over the cells", "cells_without_a_result": 0, "barrier_standard_error_eV": 0.19, "barrier_standard_error_is": "from the 0.27 eV by which such a contact's cells usually scatter", "chemical_potentials_against_the_elements_eV": {"Ga": -2.61, "O": -1.74, "Cr": -0.56, "B": -0.42}, "cells": [{"contact_face": "(001)", "contact_strains_percent": [2.6, -1.6], "area_angstrom2": 35.3, "formula": "B32Cr28Ga32O48", "electron_barrier_eV": 0.16, "hole_barrier_eV": 4.02, "interface_energy_J_per_m2": 1.53, "k_mesh": [6, 4, 1], "largest_force_eV_per_angstrom": 0.085, "relaxation_settled": true, "thickest_mixed_layer_angstrom": 0.0, "contact_atoms": 60, "contact_atoms_over_3.6_angstrom_from_the_semiconductors": 44, "structure_from_the_learned_potential": {"lattice_angstrom": [[0.0, 5.808, 0.0], [-6.077, 0.0, 0.0], [1.518, 1.443, 38.239]], "species": ["Cr", "Cr", "Cr", "Cr", "B", "B", "B", "B", "B", "B", "B", "B", "Cr", "Cr", "Cr", "Cr", "O", "O", "O", "O", "Ga", "Ga", "Ga", "Ga", "O", "O", "O", "O", "Ga", "Ga", "Ga", "Ga", "O", "O", "O", "O", "O", "O", "O", "O", "Ga", "Ga", "Ga", "Ga", "O", "O", "O", "O", "Ga", "Ga", "Ga", "Ga", "O", "O", "O", "O", "O", "O", "O", "O", "Ga", "Ga", "Ga", "Ga", "O", "O", "O", "O", "Ga", "Ga", "Ga", "Ga", "O", "O", "O", "O", "O", "O", "O", "O", "Ga", "Ga", "Ga", "Ga", "O", "O", "O", "O", "Ga", "Ga", "Ga", "O", "O", "Ga", "O", "O", "Cr", "Cr", "Cr", "Cr", "B", "B", "B", "B", "B", "B", "B", "B", "Cr", "Cr", "Cr", "Cr", "Cr", "Cr", "Cr", "Cr", "B", "B", "B", "B", "B", "B", "B", "B", "Cr", "Cr", "Cr", "Cr", "B", "B", "B", "B", "B", "B", "B", "B", "Cr", "Cr", "Cr", "Cr"], "cartesian_positions_angstrom": [[-1.514, 0.017, -15.098], [-4.552, 0.017, -15.098], [-4.552, 2.922, -15.08], [-1.513, 2.922, -15.08], [-3.034, 1.466, -14.495], [0.004, 1.466, -14.495], [-3.035, 4.376, -14.494], [0.004, 4.376, -14.494], [-3.035, 2.921, -13.41], [-6.073, 2.921, -13.41], [-3.034, 0.017, -13.41], [-6.073, 0.017, -13.41], [-4.553, 1.459, -12.988], [-1.515, 1.459, -12.988], [-4.553, 4.382, -12.984], [-1.515, 4.382, -12.984], [-4.556, 1.607, -10.97], [-1.518, 1.607, -10.97], [-4.556, 4.235, -10.958], [-1.517, 4.235, -10.958], [0.0, 2.919, -10.904], [-3.038, 2.919, -10.904], [-1.516, 0.019, -9.995], [-4.554, 0.019, -9.995], [0.003, 0.05, -9.003], [-3.036, 0.05, -9.003], [0.0, 2.899, -8.97], [-3.038, 2.899, -8.97], [-4.557, 2.917, -7.89], [-1.519, 2.917, -7.89], [-3.038, 5.741, -7.029], [0.001, 5.741, -7.029], [-1.518, 4.531, -7.036], [-4.556, 4.531, -7.036], [-4.556, 1.339, -6.917], [-1.518, 1.339, -6.918], [-3.038, 0.149, -5.078], [0.001, 0.149, -5.078], [-3.038, 2.77, -4.931], [0.0, 2.77, -4.931], [-1.519, 1.561, -4.864], [-4.557, 1.561, -4.864], [-3.038, 4.38, -4.054], [0.0, 4.38, -4.054], [-1.519, 4.423, -3.02], [-4.557, 4.423, -3.02], [-1.519, 1.426, -2.931], [-4.557, 1.426, -2.931], [0.0, 1.469, -1.897], [-3.038, 1.469, -1.897], [-1.519, 4.288, -1.087], [-4.557, 4.288, -1.087], [0.0, 3.079, -1.02], [-3.038, 3.079, -1.02], [0.0, 5.69, -0.913], [-3.038, 5.69, -0.913], [-1.519, 4.504, 0.913], [-4.557, 4.504, 0.913], [-1.519, 1.308, 1.02], [-4.557, 1.308, 1.02], [0.0, 0.099, 1.087], [-3.038, 0.099, 1.087], [-1.519, 2.918, 1.897], [-4.557, 2.918, 1.897], [0.0, 2.961, 2.931], [-3.038, 2.961, 2.931], [0.0, 5.772, 3.02], [-3.038, 5.772, 3.02], [-4.557, 0.006, 4.054], [-1.519, 0.006, 4.054], [0.0, 2.826, 4.864], [-3.038, 2.826, 4.864], [-4.557, 1.616, 4.931], [-1.519, 1.616, 4.931], [-4.557, 4.237, 5.078], [-1.519, 4.237, 5.078], [-3.038, 3.048, 6.918], [-0.0, 3.048, 6.918], [-3.039, 5.664, 7.04], [-6.077, 5.664, 7.04], [-1.52, 4.455, 7.029], [-4.558, 4.455, 7.029], [-3.038, 1.472, 7.891], [-6.076, 1.472, 7.891], [-4.558, 1.488, 8.971], [-1.519, 1.488, 8.97], [-1.519, 4.333, 9.003], [-4.557, 4.333, 9.003], [-3.038, 4.366, 9.996], [0.0, 4.366, 9.996], [-4.558, 1.467, 10.905], [-6.075, 0.152, 10.956], [-3.037, 0.152, 10.956], [-1.52, 1.467, 10.904], [-3.039, 2.777, 10.971], [-0.001, 2.777, 10.97], [-3.036, 5.81, 12.983], [-6.074, 5.81, 12.983], [-6.074, 2.927, 12.989], [-3.036, 2.927, 12.989], [-1.517, 4.368, 13.412], [-4.555, 4.368, 13.412], [-1.517, 1.463, 13.411], [-4.555, 1.463, 13.411], [-1.518, 5.816, 14.492], [-4.557, 5.816, 14.492], [-1.518, 2.918, 14.494], [-4.557, 2.918, 14.494], [0.001, 1.462, 15.081], [-3.037, 1.462, 15.081], [0.002, 4.367, 15.1], [-3.037, 4.367, 15.1], [-4.554, 2.915, 16.752], [-1.516, 2.915, 16.752], [-4.554, 5.819, 16.752], [-1.516, 5.819, 16.752], [-3.037, 4.366, 17.312], [0.002, 4.366, 17.312], [-3.037, 1.462, 17.303], [0.002, 1.462, 17.303], [-3.036, 2.912, 18.268], [0.002, 2.912, 18.268], [-3.036, 5.819, 18.268], [0.002, 5.819, 18.268], [-1.518, 1.463, 19.119], [-4.556, 1.463, 19.119], [-1.518, 4.367, 19.118], [-4.557, 4.367, 19.118], [-3.036, 2.914, 19.971], [0.002, 2.914, 19.971], [-3.036, 5.816, 19.972], [0.002, 5.816, 19.972], [-3.036, 1.461, 20.928], [0.002, 1.461, 20.928], [-3.036, 4.365, 20.936], [0.002, 4.365, 20.936], [-1.517, 2.913, 21.488], [-4.555, 2.913, 21.488], [-1.517, 5.817, 21.488], [-4.555, 5.817, 21.488]]}, "structure_relaxed_in_r2scan": {"lattice_angstrom": [[0.0, 5.808, 0.0], [-6.077, 0.0, 0.0], [1.519, 1.445, 38.284]], "species": ["Cr", "Cr", "Cr", "Cr", "B", "B", "B", "B", "B", "B", "B", "B", "Cr", "Cr", "Cr", "Cr", "O", "O", "O", "O", "Ga", "Ga", "Ga", "Ga", "O", "O", "O", "O", "Ga", "Ga", "Ga", "Ga", "O", "O", "O", "O", "O", "O", "O", "O", "Ga", "Ga", "Ga", "Ga", "O", "O", "O", "O", "Ga", "Ga", "Ga", "Ga", "O", "O", "O", "O", "O", "O", "O", "O", "Ga", "Ga", "Ga", "Ga", "O", "O", "O", "O", "Ga", "Ga", "Ga", "Ga", "O", "O", "O", "O", "O", "O", "O", "O", "Ga", "Ga", "Ga", "Ga", "O", "O", "O", "O", "Ga", "Ga", "Ga", "O", "O", "Ga", "O", "O", "Cr", "Cr", "Cr", "Cr", "B", "B", "B", "B", "B", "B", "B", "B", "Cr", "Cr", "Cr", "Cr", "Cr", "Cr", "Cr", "Cr", "B", "B", "B", "B", "B", "B", "B", "B", "Cr", "Cr", "Cr", "Cr", "B", "B", "B", "B", "B", "B", "B", "B", "Cr", "Cr", "Cr", "Cr"], "cartesian_positions_angstrom": [[-1.517, 0.017, -15.107], [-4.555, 0.017, -15.107], [-4.555, 2.922, -15.074], [-1.517, 2.922, -15.074], [-3.036, 1.472, -14.523], [0.002, 1.472, -14.523], [-3.036, 4.371, -14.522], [0.002, 4.371, -14.522], [-3.036, 2.922, -13.424], [-6.074, 2.922, -13.424], [-3.036, 0.018, -13.488], [-6.075, 0.018, -13.488], [-4.555, 1.445, -12.962], [-1.517, 1.445, -12.962], [-4.556, 4.398, -12.959], [-1.517, 4.398, -12.959], [-4.558, 1.608, -10.915], [-1.52, 1.608, -10.915], [-4.558, 4.236, -10.902], [-1.519, 4.236, -10.902], [-0.0, 2.92, -10.937], [-3.039, 2.92, -10.937], [-1.52, 0.022, -9.967], [-4.558, 0.022, -9.967], [-0.001, 0.049, -8.958], [-3.039, 0.049, -8.958], [-0.0, 2.902, -8.944], [-3.038, 2.902, -8.944], [-4.557, 2.92, -7.898], [-1.519, 2.92, -7.899], [-3.038, 5.733, -7.026], [-0.0, 5.734, -7.026], [-1.519, 4.522, -6.98], [-4.558, 4.522, -6.98], [-4.558, 1.342, -6.878], [-1.52, 1.342, -6.878], [-3.038, 0.157, -5.04], [0.0, 0.157, -5.04], [-3.038, 2.77, -4.931], [0.0, 2.77, -4.931], [-1.519, 1.561, -4.864], [-4.557, 1.561, -4.864], [-3.038, 4.38, -4.054], [0.0, 4.38, -4.054], [-1.519, 4.423, -3.02], [-4.557, 4.423, -3.02], [-1.519, 1.426, -2.931], [-4.557, 1.426, -2.931], [0.0, 1.469, -1.897], [-3.038, 1.469, -1.897], [-1.519, 4.288, -1.087], [-4.557, 4.288, -1.087], [0.0, 3.079, -1.02], [-3.038, 3.079, -1.02], [0.0, 5.69, -0.913], [-3.038, 5.69, -0.913], [-1.519, 4.504, 0.913], [-4.557, 4.504, 0.913], [-1.519, 1.308, 1.02], [-4.557, 1.308, 1.02], [0.0, 0.099, 1.087], [-3.038, 0.099, 1.087], [-1.519, 2.918, 1.897], [-4.557, 2.918, 1.897], [0.0, 2.961, 2.931], [-3.038, 2.961, 2.931], [0.0, 5.772, 3.02], [-3.038, 5.772, 3.02], [-4.557, 0.006, 4.054], [-1.519, 0.006, 4.054], [0.0, 2.826, 4.864], [-3.038, 2.826, 4.864], [-4.557, 1.616, 4.931], [-1.519, 1.616, 4.931], [-4.558, 4.228, 5.036], [-1.519, 4.228, 5.037], [-3.038, 3.048, 6.876], [0.0, 3.048, 6.876], [-3.038, 5.675, 6.976], [-6.076, 5.675, 6.976], [-1.519, 4.464, 7.021], [-4.557, 4.464, 7.021], [-3.037, 1.468, 7.893], [-6.076, 1.468, 7.893], [-4.556, 1.485, 8.937], [-1.518, 1.486, 8.937], [-1.519, 4.339, 8.951], [-4.557, 4.339, 8.951], [-3.038, 4.364, 9.959], [-0.0, 4.364, 9.959], [-4.557, 1.465, 10.93], [-6.076, 0.15, 10.892], [-3.038, 0.15, 10.892], [-1.519, 1.465, 10.93], [-3.038, 2.776, 10.904], [0.001, 2.776, 10.904], [-3.036, 5.795, 12.946], [-6.075, 5.795, 12.946], [-6.074, 2.939, 12.95], [-3.036, 2.939, 12.95], [-1.518, 4.367, 13.47], [-4.556, 4.367, 13.47], [-1.517, 1.463, 13.411], [-4.555, 1.463, 13.411], [-1.517, 5.821, 14.508], [-4.555, 5.821, 14.508], [-1.517, 2.913, 14.51], [-4.555, 2.913, 14.51], [0.002, 1.462, 15.06], [-3.036, 1.462, 15.06], [0.002, 4.368, 15.092], [-3.036, 4.368, 15.092], [-4.555, 2.914, 16.76], [-1.517, 2.914, 16.76], [-4.555, 5.82, 16.759], [-1.517, 5.82, 16.759], [-3.036, 4.367, 17.335], [0.002, 4.367, 17.335], [-3.036, 1.463, 17.325], [0.002, 1.463, 17.325], [-3.036, 2.913, 18.285], [0.002, 2.913, 18.285], [-3.036, 5.821, 18.285], [0.002, 5.821, 18.285], [-1.516, 1.462, 19.135], [-4.555, 1.462, 19.135], [-1.516, 4.367, 19.132], [-4.554, 4.367, 19.132], [-3.036, 2.917, 19.982], [0.002, 2.917, 19.982], [-3.036, 5.817, 19.982], [0.002, 5.817, 19.982], [-3.036, 1.463, 20.932], [0.002, 1.463, 20.932], [-3.036, 4.367, 20.942], [0.002, 4.367, 20.942], [-1.517, 2.916, 21.508], [-4.555, 2.916, 21.508], [-1.517, 5.818, 21.508], [-4.555, 5.818, 21.508]]}}, {"contact_face": "(001)", "contact_strains_percent": [2.9, -1.9], "area_angstrom2": 35.3, "formula": "B32Cr28Ga32O48", "electron_barrier_eV": 0.16, "hole_barrier_eV": 4.03, "interface_energy_J_per_m2": 1.64, "k_mesh": [6, 4, 1], "largest_force_eV_per_angstrom": 0.034, "relaxation_settled": true, "thickest_mixed_layer_angstrom": 0.0, "contact_atoms": 60, "contact_atoms_over_3.6_angstrom_from_the_semiconductors": 44, "structure_from_the_learned_potential": {"lattice_angstrom": [[0.0, 5.808, 0.0], [-6.077, 0.0, 0.0], [1.516, 1.455, 38.26]], "species": ["Cr", "Cr", "Cr", "Cr", "B", "B", "B", "B", "B", "B", "B", "B", "Cr", "Cr", "Cr", "Cr", "O", "O", "Ga", "Ga", "O", "O", "Ga", "Ga", "O", "O", "O", "O", "Ga", "Ga", "Ga", "Ga", "O", "O", "O", "O", "O", "O", "O", "O", "Ga", "Ga", "Ga", "Ga", "O", "O", "O", "O", "Ga", "Ga", "Ga", "Ga", "O", "O", "O", "O", "O", "O", "O", "O", "Ga", "Ga", "Ga", "Ga", "O", "O", "O", "O", "Ga", "Ga", "Ga", "Ga", "O", "O", "O", "O", "O", "O", "O", "O", "Ga", "Ga", "Ga", "Ga", "O", "O", "O", "O", "Ga", "Ga", "O", "O", "Ga", "Ga", "O", "O", "Cr", "Cr", "Cr", "Cr", "B", "B", "B", "B", "B", "B", "B", "B", "Cr", "Cr", "Cr", "Cr", "Cr", "Cr", "Cr", "Cr", "B", "B", "B", "B", "B", "B", "B", "B", "Cr", "Cr", "Cr", "Cr", "B", "B", "B", "B", "B", "B", "B", "B", "Cr", "Cr", "Cr", "Cr"], "cartesian_positions_angstrom": [[0.004, 4.365, -15.099], [-3.034, 4.365, -15.099], [0.004, 1.472, -15.098], [-3.034, 1.472, -15.098], [-1.515, 0.012, -14.511], [-4.553, 0.012, -14.511], [-1.515, 2.919, -14.484], [-4.553, 2.919, -14.484], [0.004, 0.015, -13.421], [-3.034, 0.015, -13.421], [0.004, 2.92, -13.412], [-3.034, 2.92, -13.412], [-1.514, 1.452, -12.977], [-4.552, 1.452, -12.977], [-1.514, 4.387, -12.973], [-4.552, 4.387, -12.973], [-1.518, 1.606, -10.966], [-4.556, 1.606, -10.966], [-3.038, 2.918, -10.908], [0.0, 2.918, -10.908], [-4.556, 4.236, -10.954], [-1.517, 4.236, -10.954], [-1.516, 0.018, -9.99], [-4.554, 0.018, -9.99], [0.003, 0.051, -9.0], [-3.036, 0.05, -9.0], [-6.076, 2.897, -8.972], [-3.038, 2.898, -8.972], [-1.519, 2.914, -7.892], [-4.557, 2.914, -7.892], [-3.038, 5.74, -7.028], [0.0, 5.739, -7.028], [-1.518, 4.529, -7.037], [-4.556, 4.53, -7.037], [-1.517, 1.338, -6.918], [-4.557, 1.337, -6.918], [-3.038, 0.149, -5.076], [0.001, 0.149, -5.077], [-3.038, 2.77, -4.931], [0.0, 2.77, -4.931], [-1.519, 1.561, -4.864], [-4.557, 1.561, -4.864], [-3.038, 4.38, -4.054], [0.0, 4.38, -4.054], [-1.519, 4.423, -3.02], [-4.557, 4.423, -3.02], [-1.519, 1.426, -2.931], [-4.557, 1.426, -2.931], [0.0, 1.469, -1.897], [-3.038, 1.469, -1.897], [-1.519, 4.288, -1.087], [-4.557, 4.288, -1.087], [0.0, 3.079, -1.02], [-3.038, 3.079, -1.02], [0.0, 5.69, -0.913], [-3.038, 5.69, -0.913], [-1.519, 4.504, 0.913], [-4.557, 4.504, 0.913], [-1.519, 1.308, 1.02], [-4.557, 1.308, 1.02], [0.0, 0.099, 1.087], [-3.038, 0.099, 1.087], [-1.519, 2.918, 1.897], [-4.557, 2.918, 1.897], [0.0, 2.961, 2.931], [-3.038, 2.961, 2.931], [0.0, 5.772, 3.02], [-3.038, 5.772, 3.02], [-4.557, 0.006, 4.054], [-1.519, 0.006, 4.054], [0.0, 2.826, 4.864], [-3.038, 2.826, 4.864], [-4.557, 1.616, 4.931], [-1.519, 1.616, 4.931], [-4.557, 4.238, 5.078], [-1.519, 4.238, 5.078], [-3.038, 3.047, 6.918], [0.002, 3.047, 6.918], [-3.037, 5.663, 7.041], [0.0, 5.663, 7.041], [-1.519, 4.454, 7.028], [-4.557, 4.455, 7.029], [-3.037, 1.472, 7.893], [0.001, 1.472, 7.893], [-4.557, 1.488, 8.973], [-1.518, 1.487, 8.973], [-1.519, 4.333, 9.001], [-4.557, 4.333, 9.001], [-3.038, 4.366, 9.992], [0.001, 4.366, 9.992], [-6.076, 0.151, 10.952], [-3.037, 0.151, 10.952], [-1.52, 1.467, 10.91], [-4.558, 1.467, 10.91], [-0.001, 2.778, 10.967], [-3.039, 2.778, 10.967], [0.0, 5.806, 12.973], [-3.038, 5.806, 12.973], [0.0, 2.933, 12.978], [-3.038, 2.933, 12.978], [-4.557, 1.464, 13.413], [-1.519, 1.464, 13.413], [-1.518, 4.37, 13.422], [-4.557, 4.37, 13.422], [-3.039, 1.465, 14.484], [-0.001, 1.465, 14.484], [-0.001, 4.371, 14.512], [-3.039, 4.371, 14.512], [-4.558, 5.829, 15.098], [-1.52, 5.829, 15.098], [-4.558, 2.914, 15.099], [-1.52, 2.914, 15.099], [-3.037, 1.466, 16.734], [-3.037, 4.37, 16.74], [0.002, 1.466, 16.734], [0.002, 4.37, 16.74], [-1.518, 5.822, 17.327], [-1.518, 2.919, 17.327], [-4.557, 5.822, 17.327], [-4.557, 2.919, 17.327], [-3.037, 5.823, 18.271], [-3.037, 2.917, 18.272], [0.001, 5.823, 18.271], [0.001, 2.917, 18.272], [-4.557, 4.374, 19.13], [-4.557, 1.47, 19.128], [-1.519, 4.374, 19.13], [-1.519, 1.47, 19.128], [-3.037, 5.822, 19.988], [-3.037, 2.92, 19.988], [0.001, 5.822, 19.988], [0.001, 2.92, 19.988], [-4.557, 5.824, 20.933], [-4.557, 2.92, 20.933], [-1.518, 5.824, 20.933], [-1.518, 2.92, 20.933], [-3.036, 4.371, 21.526], [-3.036, 1.467, 21.52], [0.002, 4.371, 21.526], [0.002, 1.467, 21.52]]}, "structure_relaxed_in_r2scan": {"lattice_angstrom": [[0.0, 5.808, 0.0], [-6.077, 0.0, 0.0], [1.518, 1.456, 38.295]], "species": ["Cr", "Cr", "Cr", "Cr", "B", "B", "B", "B", "B", "B", "B", "B", "Cr", "Cr", "Cr", "Cr", "O", "O", "Ga", "Ga", "O", "O", "Ga", "Ga", "O", "O", "O", "O", "Ga", "Ga", "Ga", "Ga", "O", "O", "O", "O", "O", "O", "O", "O", "Ga", "Ga", "Ga", "Ga", "O", "O", "O", "O", "Ga", "Ga", "Ga", "Ga", "O", "O", "O", "O", "O", "O", "O", "O", "Ga", "Ga", "Ga", "Ga", "O", "O", "O", "O", "Ga", "Ga", "Ga", "Ga", "O", "O", "O", "O", "O", "O", "O", "O", "Ga", "Ga", "Ga", "Ga", "O", "O", "O", "O", "Ga", "Ga", "O", "O", "Ga", "Ga", "O", "O", "Cr", "Cr", "Cr", "Cr", "B", "B", "B", "B", "B", "B", "B", "B", "Cr", "Cr", "Cr", "Cr", "Cr", "Cr", "Cr", "Cr", "B", "B", "B", "B", "B", "B", "B", "B", "Cr", "Cr", "Cr", "Cr", "B", "B", "B", "B", "B", "B", "B", "B", "Cr", "Cr", "Cr", "Cr"], "cartesian_positions_angstrom": [[0.002, 4.36, -15.103], [-3.036, 4.36, -15.103], [0.002, 1.474, -15.103], [-3.036, 1.474, -15.103], [-1.517, 0.009, -14.536], [-4.555, 0.009, -14.536], [-1.517, 2.921, -14.504], [-4.555, 2.921, -14.504], [0.002, 0.012, -13.479], [-3.036, 0.012, -13.479], [0.002, 2.919, -13.431], [-3.036, 2.919, -13.431], [-1.517, 1.445, -12.954], [-4.555, 1.445, -12.954], [-1.517, 4.389, -12.952], [-4.555, 4.389, -12.952], [-1.518, 1.607, -10.91], [-4.556, 1.607, -10.91], [-3.037, 2.924, -10.938], [0.001, 2.924, -10.938], [-4.556, 4.239, -10.893], [-1.518, 4.239, -10.893], [-1.518, 0.023, -9.954], [-4.557, 0.023, -9.954], [0.001, 0.049, -8.947], [-3.038, 0.049, -8.947], [-6.075, 2.902, -8.939], [-3.037, 2.902, -8.939], [-1.518, 2.918, -7.895], [-4.556, 2.918, -7.895], [-3.038, 5.73, -7.018], [0.001, 5.73, -7.018], [-1.518, 4.519, -6.976], [-4.556, 4.518, -6.976], [-1.518, 1.339, -6.876], [-4.557, 1.339, -6.876], [-3.038, 0.158, -5.036], [0.0, 0.158, -5.036], [-3.038, 2.77, -4.931], [0.0, 2.77, -4.931], [-1.519, 1.561, -4.864], [-4.557, 1.561, -4.864], [-3.038, 4.38, -4.054], [0.0, 4.38, -4.054], [-1.519, 4.423, -3.02], [-4.557, 4.423, -3.02], [-1.519, 1.426, -2.931], [-4.557, 1.426, -2.931], [0.0, 1.469, -1.897], [-3.038, 1.469, -1.897], [-1.519, 4.288, -1.087], [-4.557, 4.288, -1.087], [0.0, 3.079, -1.02], [-3.038, 3.079, -1.02], [0.0, 5.69, -0.913], [-3.038, 5.69, -0.913], [-1.519, 4.504, 0.913], [-4.557, 4.504, 0.913], [-1.519, 1.308, 1.02], [-4.557, 1.308, 1.02], [0.0, 0.099, 1.087], [-3.038, 0.099, 1.087], [-1.519, 2.918, 1.897], [-4.557, 2.918, 1.897], [0.0, 2.961, 2.931], [-3.038, 2.961, 2.931], [0.0, 5.772, 3.02], [-3.038, 5.772, 3.02], [-4.557, 0.006, 4.054], [-1.519, 0.006, 4.054], [0.0, 2.826, 4.864], [-3.038, 2.826, 4.864], [-4.557, 1.616, 4.931], [-1.519, 1.616, 4.931], [-4.557, 4.228, 5.036], [-1.519, 4.228, 5.036], [-3.039, 3.047, 6.874], [-0.0, 3.047, 6.874], [-3.038, 5.676, 6.974], [-0.0, 5.676, 6.974], [-1.519, 4.464, 7.016], [-4.558, 4.464, 7.016], [-3.038, 1.469, 7.893], [-0.0, 1.469, 7.893], [-4.558, 1.485, 8.936], [-1.519, 1.485, 8.936], [-1.519, 4.338, 8.943], [-4.557, 4.338, 8.943], [-3.038, 4.364, 9.95], [0.0, 4.364, 9.95], [-6.076, 0.148, 10.888], [-3.038, 0.148, 10.888], [-1.518, 1.462, 10.934], [-4.557, 1.462, 10.934], [0.001, 2.779, 10.905], [-3.038, 2.779, 10.905], [0.001, 5.805, 12.946], [-3.037, 5.804, 12.946], [0.001, 2.941, 12.949], [-3.037, 2.941, 12.949], [-4.556, 1.467, 13.424], [-1.518, 1.467, 13.424], [-1.518, 4.374, 13.473], [-4.556, 4.374, 13.473], [-3.037, 1.465, 14.498], [0.001, 1.465, 14.498], [0.001, 4.377, 14.53], [-3.037, 4.377, 14.53], [-4.556, 5.834, 15.097], [-1.518, 5.834, 15.097], [-4.556, 2.912, 15.097], [-1.518, 2.912, 15.097], [-3.037, 1.47, 16.751], [-3.037, 4.371, 16.755], [0.001, 1.47, 16.751], [0.001, 4.371, 16.755], [-1.518, 5.825, 17.354], [-1.518, 2.92, 17.355], [-4.556, 5.825, 17.354], [-4.556, 2.92, 17.355], [-3.037, 5.824, 18.294], [-3.037, 2.92, 18.295], [0.001, 5.825, 18.294], [0.001, 2.919, 18.295], [-4.558, 4.372, 19.147], [-4.555, 1.471, 19.142], [-1.517, 4.372, 19.147], [-1.519, 1.471, 19.142], [-3.037, 5.823, 19.995], [-3.037, 2.921, 19.994], [0.001, 5.824, 19.995], [0.001, 2.92, 19.994], [-4.556, 5.824, 20.935], [-4.556, 2.921, 20.934], [-1.518, 5.824, 20.935], [-1.518, 2.921, 20.934], [-3.037, 4.371, 21.538], [-3.037, 1.47, 21.534], [0.001, 4.371, 21.538], [0.001, 1.47, 21.534]]}}], "notes_on_the_results": {"notes": ["at electron barriers under 0.31 eV the Fermi level is inside r²SCAN's own conduction band, whose electrons may hold the barrier up", "the search could add or remove atoms at the chemical potentials given, as if from a reservoir, and the interface energy includes what that gained; had the two crystals been their only source, with pure elements left over, the same cells would give 2.09 J/m², or less if those elements reacted in turn", "the valence edge is the highest level on the k-mesh, without spin–orbit coupling, so the gap and the hole barrier may be a little over this method's converged values", "the learned potential has no spin; in r²SCAN the moments were started parallel, and some may have turned over; no other start was tried, though another order may lie lower, and the real crystal may be antiferromagnetic or nonmagnetic"]}, "run_times": ["structure search with the learned potential PET-MAD, 2 runs (140 atoms): 785 to 886 s each on 16 vCPUs (AMD EPYC).", "r²SCAN relaxation (140 atoms): 175 s on 16 vCPUs (Intel Xeon).", "r²SCAN single point (140 atoms): 5,968 s on 16 vCPUs (Intel Xeon).", "r²SCAN relaxation (140 atoms): 855 s on 16 vCPUs (Intel Xeon).", "r²SCAN single point (140 atoms): 457 s on 16 vCPUs (Intel Xeon).", "r²SCAN relaxation of the bulk contact, strained and unstrained, in the DFT code, 2 runs (7 atoms): 679 to 936 s each on 4 vCPUs (Intel Xeon)."]}